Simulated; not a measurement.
{"formula": "HfPtZn2", "space_group": "Cmcm", "property": "orbital make-up of the electronic states", "method": {"name": "r²SCAN, with Löwdin's projections of the states", "program": "our DFT code", "known_error": "In our tests on 61 crystals, our DFT code and VASP agreed within 0.05 eV on a centre and 1 point on a share nine times in ten, but another choice of orbitals often changes a share by 10 to 60% of itself, and typically moves a centre by 0.1 eV, or by 0.3 for an early metal's d and 0.7 for a metal's p."}, "notes": ["Our DFT code projects the states on free atoms' orbitals, made orthogonal by Löwdin's method, and our own script averages over energy, so counts and shares are approximate.", "A shell's centre is the mean energy of the middle 80% of its filled states, over all its element's atoms, and its marks are the means around their 10% and 90% points. Its count includes its share of the bonds, so a formally empty shell has one too.", "In our tests against measurement (in arXiv:1505.05245 and arXiv:2007.11150), r²SCAN put the d states of Zn and Cd 1.6 to 3.2 eV too high.", "Energies are from the Fermi level, and states are counted down to −12 eV, or −17 for Hf 5d and Zn 3d. A shell may have gaps between its marks, so its centre is a mean and needn't be a level. Weight in a distant band can pull a mark far out, and the centre too.", "Densities of states are of both spins, and are converged to about 5%, except beside narrow peaks and in dips. Those at the Fermi level are averaged over about 0.1 eV, so beside a steep edge they take in its tail.", "The rest of the states lies in shells that aren't named, such as most elements' outer s, or in no orbital, as between the atoms. Most metals' empty p shells aren't projected on, so their neighbours' counts and shares take in part of that weight.", "These states are calculated without spin–orbit coupling, which would split Hf 5d and Pt 5d."], "caution": "The crystal's structure or ground state is in some doubt; see the notes after the results.", "values": {"filled_shells": {"Hf 5d": {"electrons_per_atom": 3.3, "centre_eV": -2.51, "lower_mark_eV": -6.5, "upper_mark_eV": -0.3}, "Pt 5d": {"electrons_per_atom": 9.1, "centre_eV": -3.87, "lower_mark_eV": -6.0, "upper_mark_eV": -2.3}, "Zn 3d": {"electrons_per_atom": 9.9, "centre_eV": -7.46, "lower_mark_eV": -7.9, "upper_mark_eV": -6.7}}, "states_at_the_fermi_level_per_eV_per_atom": 0.52, "mean_states_per_eV_per_atom_in_ranges_from_the_fermi_level": {"−1.5 to 0 eV": 0.5, "−0.3 to 0 eV": 0.5, "0 to 0.3 eV": 0.59, "0 to 1.5 eV": 0.37}, "shares_at_the_fermi_level_percent": {"Hf 5d": 55, "Pt 5d": 11, "Zn 3d": 2, "the rest": 33}, "states_at_the_fermi_level_per_eV_per_atom_of_its_element": {"Hf 5d": 1.14, "Pt 5d": 0.22, "Zn 3d": 0.016}}, "structure": {"cell": {"a": 4.234, "b": 9.309, "c": 6.632}, "sites": [["Hf", "4c", 0, 0.0826, 0.25], ["Pt", "4c", 0, 0.7876, 0.25], ["Zn", "8f", 0, 0.3751, 0.0568]], "relaxed_in": "r²SCAN", "starting_structure": "a guess, made by putting other elements into a known structure and scaling its cell"}, "ground_state": {"method": "r²SCAN", "program": "our DFT code", "energy_above_hull_meV_per_atom": 106, "magnetic_order": "none"}, "notes_on_the_results": {"notes": ["Within 1.5 eV of the Fermi level the density of states, per eV and atom and averaged over about 0.1 eV, is highest (0.63) at −0.85 eV. It stays above half of that from −1.28 to +0.62 eV. Within 1.5 eV of the Fermi level it is lowest (0.18) at +0.90 eV.", "The remaining notes are on the crystal's structure and ground state.", "Another structure of this formula, one from OQMD in space group Cmcm too but with its atoms arranged differently, lies 87 meV per atom below the crystal."]}, "run_times": {"this_property": ["Our DFT code, r²SCAN single point with density of states (8 atoms, 486 k-points, 2,890-point k-mesh for the density of states): 28 s on 16 vCPUs (AMD EPYC)."]}}